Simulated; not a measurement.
{"material": "amorphous SiO₂/largely crystalline HfO₂ with an oxide layer of 75% Sn and 25% Ga", "family": "dipole layers between amorphous silica and largely crystalline hafnia", "design": {"dopant": "Sn", "codopant": "Ga", "share": 25}, "added_cations_1e14_per_cm2": {"Ga": 1.81, "Sn": 5.44}, "method": "Learned potentials made this structure. NEP89 quenched the two films, and PET-MAD relaxed them, and then, with every mass set to 25 u, melted the middle of the stack at 5000 K, held it at 3200 K for 4.5 ps, cooled it to 1400 K in 9 ps and then to 100 K, and relaxed it. r²SCAN at 500 eV (PAW, Γ point, dipole correction) then relaxed it for up to 12 steps, towards 0.12 eV/Å. Atoms tagged 0 stayed where the potentials put them, and those tagged 2 moved as one body. The undoped stacks' and crystalline oxides' values were calculated beforehand in the DFT code, with the same PAW files. A threshold shift is the vacuum step of a blank, which is the same stack with a layer of HfO₂, less this stack's.", "check_against_measurements": "This method missed its check: for six elements, differences between mean shifts were 0.32 V off, where 0.25 was allowed and predicting no change gives 0.44. That supports a large change's direction, and not its size. The other quantities are unchecked. No measured shift was compared for Ga. No measured shift was compared for Sn.", "limits": "There is no silicon channel, gate metal or fixed charge, and the layer was put at the interface by hand. The potentials have no explicit long-range electrostatics. PET-MAD's energies favour large dipoles more than r²SCAN's do, so it probably exaggerates differences between layers. The slab's free faces can set its gap. The melt's height is fixed by an assumed volume for each oxide, which the added thickness mostly repeats.", "note": "This is one small glass. Its step scatters from glass to glass by 0.6 to 1.2 V, depending on the layer, so only the mean of many is a prediction. A state's shares are as the DFT code divides it among the atoms, and another division would give other shares.", "zero_of_the_shifts": "The blank only adds HfO₂ to HfO₂, which should shift nothing, yet its vacuum step lies 0.26 ± 0.05 V from that of the stack with no layer, for an unknown cause. So the zero of these shifts is unsure by about that much, and those from the blank were mostly more negative than the measured ones.", "threshold_shift_of_all_cells_V": {"mean": 0.114, "standard_error": 0.069, "cells": 120, "mean_from_the_stack_with_no_layer": 0.375}, "r2SCAN": {"vacuum_step_hafnia_less_silica_eV": -1.687, "slab_gap_eV": 2.275, "highest_filled_state_shares": {"Si": 0.02, "O": 0.96, "Hf": 0.02, "Sn": 0.0, "Ga": 0.0}, "lowest_empty_state_shares": {"Si": 0.01, "O": 0.54, "Hf": 0.03, "Sn": 0.42, "Ga": 0.01}, "threshold_shift_V": -0.092, "largest_force_left_eV_per_angstrom": 2.556, "dopants": {"Ga": {"effective_coordination_number": 4.17, "oxygen_bond_angstrom": 1.872, "share_of_its_oxygens_on_Si": 0.22, "share_of_its_oxygens_on_Hf": 0.78}, "Sn": {"effective_coordination_number": 4.56, "oxygen_bond_angstrom": 1.995, "share_of_its_oxygens_on_Si": 0.57, "share_of_its_oxygens_on_Hf": 0.39}}, "Si_O_Si_bridges": 39, "oxygens_on_one_Si": 18, "O_O_bonds": 0}, "structure_from_the_learned_potentials": {"cell_angstrom": [10.5, 10.5, 29.0], "elements": "Si O O Si O O O O O O O O O O Si O O O O Si O Si O Si O O O Si O O Si O Si Si O O O O O Si O O Si Si Si Si Si O O O O O O Si Si O O O Si Si Si Si O O O O O O Si Si O O O O O Hf O O Hf Hf O O O Hf Hf O Hf O Hf O O Hf O O O O O O O O O O Hf Hf O Hf O Hf Hf Hf O O Hf O O O O O O O O Hf O O O O O O Hf O O Hf O Hf Hf O Hf O Hf Hf Hf O O O O Sn O Sn O O O Sn O O Sn Ga O Sn O O O O Sn Ga O O O", "tags": "01100000110010110111111101010010011001101110101111100110110000110000011012222112121222122211122222122121112111112111221112112121122211112221212211111111111111111111111", "positions_angstrom": [[5.218, 5.362, 8.007], [0.794, 9.195, 16.152], [5.914, 2.543, 9.35], [4.324, 3.213, 6.118], [1.137, 1.319, 5.933], [6.629, 0.207, 6.136], [0.399, 10.289, 8.088], [4.559, 6.758, 7.448], [7.18, 6.168, 17.931], [10.283, 5.267, 10.078], [2.836, 3.386, 5.476], [2.194, 7.564, 6.663], [1.085, 8.347, 9.79], [7.838, 1.337, 8.253], [2.108, 2.704, 9.376], [8.036, 6.413, 9.397], [4.456, 1.588, 6.246], [9.14, 9.154, 9.915], [3.258, 7.579, 11.118], [8.334, 1.108, 12.142], [5.184, 5.409, 9.591], [4.939, 1.242, 9.553], [3.46, 1.863, 9.473], [7.406, 1.2, 15.008], [0.028, 6.51, 5.515], [7.919, 10.073, 12.065], [10.154, 7.907, 7.668], [7.39, 6.816, 13.177], [5.563, 3.87, 5.242], [4.366, 4.037, 7.54], [0.969, 4.807, 11.057], [4.326, 9.26, 6.295], [7.028, 4.199, 5.943], [9.025, 5.209, 9.077], [8.476, 7.513, 12.082], [3.38, 8.829, 8.66], [7.637, 2.713, 6.152], [2.639, 10.118, 10.935], [2.153, 4.156, 10.13], [1.472, 2.885, 6.212], [3.401, 6.637, 13.723], [6.604, 8.49, 10.486], [2.634, 8.727, 10.116], [0.607, 7.782, 6.345], [2.391, 9.675, 16.26], [0.201, 0.11, 6.466], [8.086, 8.777, 11.106], [1.511, 6.762, 16.139], [9.899, 1.24, 12.4], [7.205, 2.362, 16.045], [1.819, 1.542, 12.861], [1.792, 2.91, 7.804], [9.182, 0.542, 6.155], [2.478, 7.112, 12.524], [7.513, 2.419, 9.397], [9.522, 5.233, 7.565], [5.328, 0.674, 11.02], [0.964, 1.891, 10.254], [10.381, 8.952, 8.901], [7.81, 1.194, 6.651], [5.103, 0.162, 6.688], [3.623, 8.076, 7.234], [8.243, 3.81, 9.229], [8.006, 1.9, 10.821], [5.194, 0.178, 8.295], [0.514, 9.245, 5.631], [6.644, 5.122, 7.238], [0.252, 3.848, 5.739], [9.777, 5.136, 5.977], [0.662, 2.083, 11.846], [3.531, 8.572, 16.007], [8.309, 4.967, 5.256], [0.402, 9.802, 20.122], [5.588, 8.43, 21.934], [5.589, 5.711, 21.749], [2.091, 6.966, 23.331], [2.09, 5.712, 21.749], [5.367, 6.645, 15.683], [9.017, 5.472, 19.456], [5.586, 1.71, 23.323], [7.477, 9.663, 20.082], [3.836, 0.417, 23.687], [2.028, 3.617, 18.367], [7.337, 9.548, 22.22], [0.338, 4.303, 22.237], [2.085, 3.185, 21.941], [3.37, 6.111, 15.746], [7.335, 2.858, 23.757], [9.085, 1.71, 23.325], [9.088, 3.189, 21.944], [0.46, 1.714, 19.464], [3.952, 3.246, 18.027], [8.777, 3.92, 18.131], [7.337, 8.112, 23.753], [2.081, 0.462, 21.736], [9.092, 5.716, 21.756], [9.085, 0.463, 21.736], [2.09, 8.432, 21.933], [5.662, 7.486, 19.443], [0.336, 2.857, 23.758], [5.586, 0.459, 21.735], [7.076, 8.413, 16.377], [3.838, 4.3, 22.23], [2.156, 0.372, 19.629], [0.273, 4.549, 20.146], [5.612, 5.548, 19.359], [3.84, 8.114, 23.752], [2.039, 5.488, 19.357], [5.474, 8.639, 15.18], [0.148, 3.117, 18.029], [5.82, 9.873, 18.018], [3.859, 4.639, 20.104], [5.589, 6.964, 23.332], [3.918, 1.712, 19.362], [3.745, 5.487, 17.777], [3.94, 2.057, 16.527], [7.335, 0.416, 23.692], [3.841, 5.669, 23.704], [2.328, 10.394, 17.696], [7.264, 1.578, 19.316], [0.237, 5.416, 17.925], [3.839, 9.549, 22.216], [7.297, 4.736, 20.191], [5.861, 3.765, 18.174], [7.339, 5.669, 23.71], [3.801, 9.793, 20.161], [9.089, 8.435, 21.942], [9.423, 9.579, 17.894], [9.195, 0.408, 19.518], [5.588, 3.184, 21.938], [0.346, 5.67, 23.713], [2.085, 1.71, 23.324], [9.095, 7.415, 19.11], [5.526, 0.428, 19.583], [7.125, 8.33, 18.458], [1.636, 7.353, 18.977], [0.34, 9.55, 22.218], [0.333, 0.416, 23.693], [9.091, 6.967, 23.338], [0.123, 7.702, 17.692], [7.338, 4.303, 22.235], [6.473, 8.067, 13.597], [3.836, 2.858, 23.753], [0.343, 8.113, 23.752], [7.954, 5.988, 14.424], [0.009, 5.418, 15.578], [4.221, 2.317, 13.632], [5.311, 0.864, 12.997], [1.443, 5.972, 12.022], [6.126, 0.202, 14.839], [4.306, 9.69, 13.363], [2.414, 10.108, 12.931], [9.22, 1.552, 17.708], [2.399, 0.232, 14.97], [6.418, 6.554, 10.497], [7.388, 2.738, 17.859], [2.669, 4.29, 15.283], [10.138, 0.353, 16.395], [8.804, 0.406, 14.978], [0.8, 2.088, 16.2], [0.422, 3.656, 12.086], [1.54, 8.378, 13.016], [2.741, 2.332, 15.011], [7.412, 6.546, 16.113], [6.552, 5.764, 12.242], [9.326, 6.934, 16.339], [7.329, 1.721, 13.328]]}, "structure_after_r2SCAN": {"cell_angstrom": [10.5, 10.5, 29.0], "elements": "Si O O Si O O O O O O O O O O Si O O O O Si O Si O Si O O O Si O O Si O Si Si O O O O O Si O O Si Si Si Si Si O O O O O O Si Si O O O Si Si Si Si O O O O O O Si Si O O O O O Hf O O Hf Hf O O O Hf Hf O Hf O Hf O O Hf O O O O O O O O O O Hf Hf O Hf O Hf Hf Hf O O Hf O O O O O O O O Hf O O O O O O Hf O O Hf O Hf Hf O Hf O Hf Hf Hf O O O O Sn O Sn O O O Sn O O Sn Ga O Sn O O O O Sn Ga O O O", "tags": "01100000110010110111111101010010011001101110101111100110110000110000011012222112121222122211122222122121112111112111221112112121122211112221212211111111111111111111111", "positions_angstrom": [[5.218, 5.362, 8.007], [1.231, 9.083, 15.977], [5.935, 2.591, 9.302], [4.324, 3.213, 6.118], [1.137, 1.319, 5.933], [6.629, 0.207, 6.136], [0.399, 10.289, 8.088], [4.559, 6.758, 7.448], [7.939, 5.832, 17.789], [10.31, 5.222, 10.126], [2.836, 3.386, 5.476], [2.194, 7.564, 6.663], [1.069, 8.32, 9.808], [7.838, 1.337, 8.253], [2.163, 2.706, 9.353], [8.079, 6.421, 9.48], [4.456, 1.588, 6.246], [9.128, 9.241, 9.871], [3.326, 7.523, 11.058], [8.435, 1.136, 12.036], [5.221, 5.392, 9.599], [4.988, 1.268, 9.513], [3.506, 1.868, 9.455], [7.729, 1.202, 14.882], [0.028, 6.51, 5.515], [7.861, 10.15, 11.994], [10.154, 7.907, 7.668], [7.65, 6.918, 13.182], [5.563, 3.87, 5.242], [4.366, 4.037, 7.54], [1.021, 4.763, 11.078], [4.326, 9.26, 6.295], [7.028, 4.199, 5.943], [9.064, 5.223, 9.09], [8.623, 7.629, 12.026], [3.38, 8.829, 8.66], [7.637, 2.713, 6.152], [2.663, 10.078, 10.874], [2.201, 4.147, 10.129], [1.472, 2.885, 6.212], [3.672, 6.422, 13.621], [6.601, 8.503, 10.508], [2.634, 8.673, 10.085], [0.607, 7.782, 6.345], [2.838, 9.544, 16.047], [0.201, 0.11, 6.466], [8.089, 8.835, 11.054], [2.161, 6.83, 16.234], [9.996, 1.122, 12.276], [7.759, 2.34, 15.958], [1.842, 1.392, 12.877], [1.792, 2.91, 7.804], [9.182, 0.542, 6.155], [2.671, 7.001, 12.502], [7.528, 2.458, 9.354], [9.522, 5.233, 7.565], [5.444, 0.684, 10.936], [1.048, 1.862, 10.23], [10.381, 8.952, 8.901], [7.81, 1.194, 6.651], [5.103, 0.162, 6.688], [3.623, 8.076, 7.234], [8.238, 3.854, 9.191], [8.078, 1.999, 10.784], [5.194, 0.178, 8.295], [0.514, 9.245, 5.631], [6.644, 5.122, 7.238], [0.252, 3.848, 5.739], [9.777, 5.136, 5.977], [0.754, 2.006, 11.809], [4.031, 8.455, 15.853], [8.309, 4.967, 5.256], [1.045, 9.366, 19.682], [6.198, 8.027, 21.683], [6.199, 5.308, 21.499], [2.701, 6.562, 23.08], [2.7, 5.309, 21.499], [5.906, 6.662, 15.898], [9.634, 5.138, 19.283], [6.196, 1.307, 23.072], [8.017, 9.304, 19.814], [4.446, 0.014, 23.437], [2.675, 2.909, 18.506], [7.947, 9.145, 21.969], [0.948, 3.9, 21.986], [2.695, 2.782, 21.69], [4.02, 6.295, 15.634], [7.944, 2.454, 23.506], [9.695, 1.307, 23.074], [9.698, 2.785, 21.693], [0.894, 1.358, 19.51], [4.538, 3.0, 17.773], [9.417, 3.607, 17.976], [7.947, 7.709, 23.502], [2.691, 0.058, 21.485], [9.702, 5.313, 21.505], [9.694, 0.06, 21.486], [2.7, 8.029, 21.682], [6.297, 7.162, 19.183], [0.946, 2.454, 23.508], [6.196, 0.056, 21.484], [8.021, 8.086, 16.261], [4.448, 3.897, 21.979], [2.783, 0.232, 19.43], [0.846, 4.171, 19.883], [6.304, 5.231, 19.319], [4.449, 7.71, 23.501], [2.639, 5.031, 19.157], [6.22, 8.765, 15.655], [0.755, 2.689, 17.979], [6.367, 9.399, 17.53], [4.503, 4.334, 19.792], [6.199, 6.561, 23.081], [4.709, 1.302, 18.95], [3.936, 5.034, 17.346], [4.182, 2.335, 16.049], [7.944, 0.012, 23.441], [4.451, 5.265, 23.454], [2.826, 10.198, 17.506], [7.736, 1.219, 19.069], [1.095, 4.734, 17.6], [4.449, 9.145, 21.965], [7.958, 4.358, 19.969], [6.421, 3.616, 17.974], [7.949, 5.266, 23.459], [4.343, 9.46, 19.874], [9.699, 8.031, 21.691], [9.822, 9.304, 17.683], [9.766, 0.079, 19.347], [6.198, 2.781, 21.687], [0.956, 5.266, 23.462], [2.694, 1.307, 23.073], [9.786, 7.098, 18.95], [6.114, -0.096, 19.273], [7.866, 7.93, 18.274], [2.142, 6.895, 18.944], [0.95, 9.147, 21.967], [0.943, 0.012, 23.442], [9.701, 6.564, 23.087], [0.795, 7.74, 17.777], [7.948, 3.899, 21.984], [6.883, 8.167, 13.902], [4.446, 2.455, 23.502], [0.953, 7.71, 23.501], [8.403, 5.915, 14.222], [0.994, 5.353, 15.714], [4.268, 2.215, 13.278], [5.556, 0.81, 12.904], [1.566, 5.901, 12.06], [6.376, 0.282, 14.868], [4.651, 9.612, 13.159], [2.762, 10.006, 12.833], [9.777, 1.245, 17.602], [2.863, 0.131, 14.834], [6.408, 6.574, 10.51], [7.926, 2.543, 17.791], [2.34, 4.287, 14.762], [10.444, 0.124, 16.132], [9.042, 0.249, 14.8], [1.138, 1.895, 15.958], [0.524, 3.577, 12.111], [1.876, 8.286, 13.131], [2.833, 2.251, 14.691], [8.122, 6.24, 15.979], [6.63, 5.94, 12.332], [10.091, 6.521, 16.271], [7.542, 1.782, 13.288]]}, "run_times": ["melt and quench of 2 cells with the learned potential PET-MAD, 64 runs (167 atoms): 2,105 to 6,058 s each on 4 vCPUs (AMD EPYC, Intel Xeon).", "r²SCAN relaxation, 128 runs (167 atoms): 113 to 1,350 s each on 16 vCPUs (AMD EPYC, Intel Xeon).", "HSE06 single point, 4 runs (167 atoms): 551 to 1,048 s each on 16 vCPUs (Intel Xeon)."]}